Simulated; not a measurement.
{"formula": "Ag2MgSnS4", "space_group": "I-4", "property": "point defect", "of": {"defect": "N on S's site"}, "method": {"name": "HSE06 supercell at one k-point, with the atoms held where r²SCAN left them after a search in PBEsol, and corrected for its size", "program": "VASP 6.6.1, with our DFT code for the band gap and the permittivities, and pydefect 0.10.1 for the correction", "known_error": "Only two deep acceptors' levels were checked, which were 0.06 and 0.13 eV deeper than measured."}, "notes": ["VASP then ran HSE06 on four of the defect's structures and on the perfect cell, with the atoms held. Those are the states that were stable in r²SCAN or might become so, and the hybrid hasn't tested any other charge. The valence-band top is the perfect cell's highest level, moved by r²SCAN's step from its k-point to the true top, and the gap of 1.9 eV is HSE06's by our DFT code. These values leave out spin–orbit coupling, which hardly changes the ground state's gap.", "Only the nearest neighbours are listed, so longer bonds may be left out.", "The remaining notes are on the crystal's structure and ground state.", "r²SCAN puts Cu's and Ag's filled d levels too high, so such a compound's gap is typically 0.6 to 1.1 eV too narrow, and can close."], "structure": {"cell": {"a": 5.84, "c": 11.214}, "sites": [["Ag", "2a", 0, 0, 0], ["Ag", "2c", 0, 0.5, 0.25], ["Mg", "2b", 0, 0, 0.5], ["Sn", "2d", 0, 0.5, 0.75], ["S", "8g", 0.2306, 0.254, 0.6254]], "relaxed_in": "r²SCAN", "starting_structure": "a calculated one from the Alexandria database"}, "values": {"host_band_gap_eV": 1.93, "stable_charges": [0, -1], "transition_levels": [{"charges": "0/-1", "above_valence_band_eV": 0.72, "below_conduction_band_eV": 1.2}]}, "ground_state": {"method": "r²SCAN", "program": "our DFT code", "energy_above_hull_meV_per_atom": 5, "magnetic_order": "none"}, "notes_on_the_results": {"notes": ["Charges from +3 to −1 were calculated, in a supercell of 48 atoms whose images lie 10.8 Å apart. There, at one mean-value k-point, away from Γ, VASP relaxed 15 defect structures with PBEsol, and then, with r²SCAN, the best at each charge that the defect held. A relaxation stops, often at its first step in the second functional, once it is predicted to gain under 4 meV more in the first or 8 meV in the second, and that gain is counted. One that runs out of steps may have up to 50 meV left. The size correction (after Kumagai and Oba) uses a static permittivity of 8.4.", "As the Fermi level rises through the gap, the defect's charge goes from 0 to −1. (0/−1) lies 0.72 eV above the valence-band top and 1.20 eV below the conduction-band bottom. No positive state was found to be stable in the gap (though the crossing (+2/0) lies only 0.10 eV inside the valence band).", "Counting from the valence-band top, the study from r²SCAN's energies, in the same gap, has (0/−1) at 0.86 eV.", "At a charge of −1, it has 1 Mg at 1.99 Å, 1 Sn at 1.99 Å and 2 Ag at 2.22 to 2.25 Å, where S had 1 Sn at 2.41 Å, 1 Mg at 2.45 Å and 2 Ag at 2.56 Å, and lies 0.3 Å off the site. At a charge of 0, with one unpaired electron and 50% of the atoms' spin on one N, it has 1 Mg at 2.06 Å, 1 Sn at 2.06 Å and 2 Ag at 2.19 to 2.22 Å, where S had 1 Sn at 2.41 Å, 1 Mg at 2.45 Å and 2 Ag at 2.56 Å, and lies 0.3 Å off the site."]}, "run_times": {"this_property": ["Our DFT code, r²SCAN single point (8 atoms, 4×4×4 k-mesh): 9 s on 4 vCPUs (Intel Xeon).", "Our DFT code, HSE06 single point (8 atoms, 75 k-points): 37 s on 16 vCPUs (AMD EPYC).", "Our DFT code, r²SCAN single point with band energies (8 atoms, 5×5×5 k-mesh, bands at 4 k-points): 8 s on 4 vCPUs (AMD EPYC).", "Our DFT code, r²SCAN DFPT Γ-point phonons, permittivity and Born charges with their ground state (8 atoms, 128 k-points, further k-points of its own for the field's response): 54 s on 16 vCPUs (AMD EPYC).", "pydefect, finite-size charge corrections, 24 runs: 2 to 4 s each on 4 vCPUs, summing to 66 s.", "Its runs, timed or not, include those on the perfect crystal, and the semilocal search for the defect's structures."]}}